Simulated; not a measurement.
{"formula": "AmS2Br2", "space_group": "C2/m", "property": "one free layer's structure and bands, and the energy to peel it off the crystal", "method": {"name": "r²SCAN+rVV10, with HSE06 for the gap that is marked so", "program": "our DFT code", "known_error": "Layers with moments or a Hubbard U are all but untested against measurement, and in our tests of r²SCAN+rVV10 on others its exfoliation energies lay within the wide scatter of measurements for three crystals and 35% under the one measurement for a fourth, the gaps of 11 monolayers were on average a fifth narrower than tunnelling spectra give on a substrate (which itself narrows them), and the ionisation energies of three dichalcogenides were within 0.15 eV of the usual values on a substrate, so that with the narrow gaps their affinities came out 0.4 to 0.6 eV too large, while wide-gap BN's ionisation energy was 1.5 eV too small. Those tests were all without HSE06."}, "notes": ["Here k is in the reciprocal vectors of the layer's cell.", "The f electrons may fill other orbitals in each run in HSE06 or with spin–orbit coupling, which isn't checked, so those gaps are less sure.", "The layer's other figures leave out spin–orbit coupling.", "The free layer keeps the order of spins that it has within the crystal, though the crystal as a whole is antiferromagnetic, and no other was tried.", "With f moments and little or no gap, the free layer can settle with other f orbitals filled than the crystal has, which isn't checked directly, and which probably made an exfoliation energy about 75% too large in one test.", "The shortest contact between the crystal's layers is S–Br.", "The layer was relaxed with about 14 Å of vacuum between its images, keeping its symmetry, and wasn't tested for distortions or unstable vibrations. Its cell is converged to about 0.3% by its stress, with any steps made between relaxations in fixed cells.", "The space group and the ground state are the bulk crystal's, as are the sizes of the errors in the later notes, though their warnings about the method hold for the layer too.", "The remaining notes are on the crystal's structure and ground state.", "Nearly all the compounds of Am from which the hull is built are copies of like elements' compounds, so a missing competing phase is likelier than usual.", "A partly filled 5f shell has several states in r²SCAN, and a calculation can end in one that is up to 0.1 eV per atom above the lowest, with another gap and another ranking of the magnetic orders. In our tests against measurement, r²SCAN bound trivalent americium too weakly, by about 0.8 eV for each Am atom, and tetravalent by 0.4. So it can make americium divalent where it really isn't.", "The ground state's moments on americium are the spins alone, without the orbital moments that spin–orbit coupling brings. In trivalent americium, the usual kind, the orbital moment cancels the spin, so americium may really have no moment.", "r²SCAN puts the filled 5f levels of americium too high and the empty ones too low, so the real gap may be much wider than r²SCAN's, as it was by 1.5 to 2 eV in our tests of three dioxides.", "With spin–orbit coupling a gap in r²SCAN+rVV10 is usually too narrow, so it needn't be nearer the real one than the gap without.", "r²SCAN+rVV10 can choose the wrong magnetic order, or give one to a crystal that really has none."], "caution": "Some of these results are doubtful; see the notes after them.", "structure": {"free_layer": {"layer_group_in_its_standard_setting": "c2/m11", "cell": {"a": 7.238, "b": 7.262, "gamma": 119.89}, "columns": ["element", "x", "y", "height_Å", "moment_within_its_sphere_μB"], "atoms": [["Am", 0.1551, 0.3102, 0.0, 5.74], ["Am", 0.8449, 0.6898, 0.0, 5.74], ["S", 0.9707, 0.0, -2.062, -0.21], ["S", 0.7465, 0.0, -0.895, -0.22], ["S", 0.2535, 0.0, 0.895, -0.22], ["S", 0.0293, 0.0, 2.062, -0.21], ["Br", 0.1275, 0.6201, -1.689, -0.08], ["Br", 0.5074, 0.3799, -1.689, -0.08], ["Br", 0.4926, 0.6201, 1.689, -0.08], ["Br", 0.8725, 0.3799, 1.689, -0.08]], "relaxed_in": "r²SCAN+rVV10"}, "bulk_crystal": {"cell": {"a": 7.177, "b": 12.7, "c": 7.049, "beta": 112.06}, "sites": [["Am", "4g", 0, 0.1532, 0], ["S", "4i", 0.1409, 0, 0.3181], ["S", "4i", 0.3074, 0, 0.1454], ["Br", "8j", 0.2685, 0.3117, 0.2519]], "relaxed_in": "r²SCAN+rVV10", "starting_structure": "a guess, made by putting other elements into another crystal's structure, with its cell estimated from like compounds, by learned potentials and a fit to DFT's volumes"}}, "values": {"exfoliation_energy_meV_per_Å2": 12.0, "exfoliation_energy_meV_per_atom": 55, "exfoliation_energy_from_a_better_stacking_meV_per_Å2": 12.9, "layer_band_gap_eV": 0.26, "layer_gap_is_direct": false, "layer_least_direct_gap_within_one_spin_eV": 0.48, "layer_valence_top_at": "Γ", "layer_conduction_bottom_at": "a point near k = (0.3, 0.35)", "layer_band_gap_hse06_eV": 0.95, "layer_band_gap_with_spin_orbit_eV": 0.16, "layer_ionisation_energy_eV": 6.39, "layer_electron_affinity_eV": 6.14, "layer_magnetic_order": "ferromagnetic", "layer_net_moment_μB_per_formula_unit": 5.0, "layer_thickness_between_outermost_nuclei_Å": 4.12, "layer_strain_when_freed_percent": {"least": -0.9, "greatest": 0.9}, "layer_spacing_in_the_crystal_Å": 6.53, "shortest_contact_between_layers_Å": 3.72}, "ground_state": {"method": "r²SCAN+rVV10", "program": "our DFT code", "energy_above_hull_meV_per_atom": 84, "magnetic_order": "antiferromagnetic"}, "notes_on_the_results": {"notes": ["By an estimate from runs of rigid layers, the crystal would gain 0.9 meV/Å² by sliding its layers to another stacking.", "Where the edges lie is less sure than the gap, since other valleys may come close.", "In HSE06, by our DFT code, at the same positions and without spin–orbit coupling, the layer's gap is 0.95 eV. With americium this gap may depend on the code: in our one test, of its diiodide, VASP's was 0.4 eV narrower than our DFT code's. The crystal's gap in HSE06 is 0.86 eV.", "In our DFT code's r²SCAN+rVV10, the layer's gap is 0.16 eV with spin–orbit coupling and 0.26 eV without. The gaps alone don't show whether it has inverted the bands. The run with the coupling was started with the spins along the layer's normal.", "The remaining notes are on the crystal's structure and ground state.", "The crystal's relaxation moved far from the starting structure."]}, "run_times": {"this_property": ["Our DFT code, r²SCAN+rVV10 single point, 8 runs (spin-polarised): from 26 s to 3.3 min (both of those: 20 atoms, 75 k-points) on 16 vCPUs, summing to 11 min.", "Our DFT code, r²SCAN+rVV10 relaxation in a fixed cell, 7 runs (10 atoms, 25 k-points, spin-polarised, cell with vacuum): from 33 s (3 steps) to 1.7 min (4 steps) on 16 vCPUs, summing to 6.5 min.", "Our DFT code, r²SCAN+rVV10 single point with band energies, 5 runs (10 atoms, spin-polarised, cell with vacuum): from 24 s to 46 s (both of those: 25 k-points, bands at 21 k-points) on 16 vCPUs, summing to 2.9 min.", "Our DFT code, HSE06 single point with band energies, 3 runs (10 atoms, 12 k-points, spin-polarised, cell with vacuum): from 5.1 min (bands at 4 k-points) to 9.7 min (bands at 14 k-points) on 32 vCPUs (AMD EPYC), summing to 20 min.", "Our DFT code, HSE06 single point with band energies, 3 runs (20 atoms, 12 k-points, spin-polarised): from 6.2 min (bands at 5 k-points) to 8.4 min (bands at 10 k-points) on 16 vCPUs (AMD EPYC), summing to 21 min.", "Our DFT code, PBEsol+U single point, 4 runs (4 k-points, spin-polarised): from 7 s to 16 s (both of those: 10 atoms, cell with vacuum) on 4 vCPUs (AMD EPYC), summing to 44 s.", "Our DFT code, PBEsol+U search for the lowest filling of the orbitals, 2 runs (4 k-points, spin-polarised, light settings): 44 s (10 atoms, cell with vacuum) and 92 s (20 atoms) on 4 vCPUs (AMD EPYC).", "Our DFT code, r²SCAN+rVV10+SOC single point with band energies, 2 runs (10 atoms, 16 k-points, cell with vacuum): 85 s (bands at 17 k-points) and 2.5 min (with a search for the band edges over many further k-points) on 16 vCPUs (AMD EPYC).", "Together these used 23 vCPU-hours."]}}